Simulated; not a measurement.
{"formula": "La3FeGaS7", "space_group": "P6_3", "property": "spontaneous polarisation and its reversal", "method": {"name": "r²SCAN, by the Berry phase along a path from a relaxed non-polar structure, at 0 K", "program": "The DFT code, with our own scripts for that structure, the path, the branch and the barrier", "known_error": "The error of these figures isn't known, since our tests against measurement counted no such run."}, "notes": ["Of six far references that were found, DFT was given only the two that a learned potential, PET-OMat, chose after relaxing each itself. No value here is the potential's.", "References were sought only in the crystal's primitive cell. An antipolar order that needs a larger cell wasn't tried, and could lie far lower, even below the crystal.", "The search can miss a real ferroelectric, as in our tests it did NaNO₂, which reverses by turning its groups.", "The remaining notes are on the crystal's structure and ground state.", "r²SCAN can choose the wrong magnetic order, or give one to a crystal that really has none."], "caution": "Some of these results are doubtful; see the notes after them.", "structure": {"cell": {"a": 10.194, "c": 6.095}, "sites": [["La", "6c", 0.1426, 0.3738, 0], ["Fe", "2a", 0, 0, 0.207], ["Ga", "2b", "1/3", "2/3", 0.5801], ["S", "2b", "1/3", "2/3", 0.2133], ["S", "6c", 0.0886, 0.2287, 0.451], ["S", "6c", 0.0983, 0.5791, 0.7264]], "relaxed_in": "r²SCAN", "starting_structure": "a measured one from the Crystallography Open Database"}, "values": {"spontaneous_polarisation_μC_per_cm2": null, "switching_barrier_upper_bound_meV_per_atom": null, "polar_well_depth_upper_bound_meV_per_atom": null, "ideal_switching_field_upper_bound_MV_per_cm": null}, "ground_state": {"method": "r²SCAN", "program": "dft", "energy_above_hull_meV_per_atom": 0, "magnetic_order": "antiferromagnetic", "kind_of_order_is_decided_in_this_method": false}, "notes_on_the_results": {"notes": ["This run failed a check, so its figures are only in these notes, as calculated, and aren't given as values. The route that was found is so long and so high that it says little of the crystal's own polarisation.", "The polarisation came out as 23.9 μC/cm², along +c. The polarisation is the change from the reference, a non-polar structure halfway to the reversed crystal, on the one branch that the Berry phase follows over 10 points of a path from there to the crystal, which are interpolated and not relaxed. It is the charge that this route carries, and one that moves other atoms, or turns whole molecules, can give another size or the opposite sign.", "Relaxed with its symmetry held, the reference has space group P-1, and came out 206 meV per atom above the crystal.", "With its own axes and origin, it has a = 6.524 Å, b = 9.704 Å, c = 9.967 Å, alpha = 61.7°, beta = 89.39° and gamma = 85.52°, with La at 2i (0.1814, 0.7941, 0.8004), La at 2i (0.2943, 0.8109, 0.3979), La at 2i (0.2986, 0.3689, 0.8181), Fe at 1a (0, 0, 0), Fe at 1d (0.5, 0, 0), Ga at 2i (0.2474, 0.4456, 0.22), S at 1b (0, 0, 0.5), S at 1c (0, 0.5, 0), S at 1e (0.5, 0.5, 0), S at 1h (0.5, 0.5, 0.5), S at 2i (0.0275, 0.61, 0.624), S at 2i (0.2118, 0.0999, 0.1115), S at 2i (0.2504, 0.7278, 0.1373), S at 2i (0.292, 0.0942, 0.7779) and S at 2i (0.4588, 0.2218, 0.3569).", "From the reference to the crystal, the crystal's sites move along the polarisation by La +0.22, Fe −0.04, Ga +0.71, S1 −0.04, S2 −0.08 and S3 +0.09 Å, measured from the mean of the S atoms. The largest shift in any direction is 1.54 Å, of Ga.", "Barrier to reversal: 206 meV per atom, since the reference is the top of the path. Another route could be easier.", "Ideal switching field: 138 MV/cm, from the path's steepest slope of the energy against the polarisation, with the whole crystal turning over at once. Real crystals switch at far lower fields, by moving the walls between domains, if they don't break down first.", "The path has a gap at every point that was calculated, and the reference's is 0.57 eV.", "Another reference, in space group P-1, lies 224 meV per atom above the crystal. It gives no polarisation, since the moments change on the way to it.", "The search found only far references, which take a large shear, or a shift of over 1.2 Å for some atom or 0.56 Å as a root mean square. A real crystal may well not switch by so long a route.", "The remaining notes are on the crystal's structure and ground state.", "The magnetic order is undecided, since the states that were compared may fill their orbitals differently.", "A distortion to a lower symmetry strains the crystal by up to 0.6% and shifts atoms by up to 0.04 Å, which is averaged out in the structure that is given.", "Without a U, the gap in r²SCAN of a compound with moments on an open d shell can be several times too narrow."]}, "run_times": {"this_property": ["The learned potential PET-OMat, screening of polarisation-switching paths (24 atoms, 6 paths): 45 s on 4 vCPUs (AMD EPYC).", "r²SCAN relaxation, 4 runs (24 atoms, spin-polarised): from 37 s (45 k-points, 2 steps) to 4.6 min (45 k-points, 18 steps) on 16 vCPUs (AMD EPYC), summing to 8.2 min.", "r²SCAN single point, 2 runs (24 atoms, spin-polarised): 61 s (80 k-points) and 66 s (72 k-points) on 16 vCPUs (AMD EPYC).", "r²SCAN single point with band energies, 5 runs (24 atoms, spin-polarised): from 71 s (80 k-points, bands at 15 k-points) to 3.1 min (72 k-points, bands at 155 k-points) on 16 vCPUs (AMD EPYC), summing to 8.6 min.", "r²SCAN single point with Berry-phase polarisation, 20 runs (24 atoms, 36 k-points, spin-polarised): 26 to 91 s each on 16 vCPUs, summing to 16 min.", "Together these used 9.4 vCPU-hours."]}}